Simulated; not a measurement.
{"formula": "NiPd8Al2", "space_group": "Immm", "property": "electric field gradients and quadrupole couplings", "method": {"name": "r²SCAN", "program": "our DFT code", "known_error": "In our tests on 74 crystals, none a known magnet or with a U, 83 quadrupole couplings lay typically 10% from the measured ones, but small ones can be far off, and in four salts with nearly degenerate d orbitals Fe's Mössbauer splittings were mostly 1.6 to 3 times too large."}, "notes": ["The gradients are for atoms at rest. Vzz is the tensor's principal value of largest size. A coupling is the size of eQVzz/h, for the isotope's tabulated quadrupole moment Q (Stone, IAEA, INDC(NDS)-0833, 2021). A site's number counts its element's sites in the structure's order.", "The gradient at Ni is less sure than the known error says. In our repeats of gradients over 0.3 × 10²¹ V/m² that passed our other checks, our DFT code's and VASP's sizes differed by over a quarter at 17 of 48 sites of Ni and 12 of 44 of Ir, against 4% of all others.", "The remaining notes are on the crystal's structure and ground state.", "r²SCAN can give a metal moments that are too large, or that the real one lacks, and can choose the wrong order."], "caution": "Some of these results are doubtful; see the notes after them.", "values": {"sites": {"Ni": {"Vzz_1e21_V_per_m2": -4.89, "asymmetry": 0.24, "isotope": "61Ni", "quadrupole_coupling_size_MHz": 19.1, "highest_NQR_line_MHz": 9.67}, "Pd1": {"Vzz_1e21_V_per_m2": -0.95, "asymmetry": 0.41, "isotope": "105Pd", "quadrupole_coupling_size_MHz": 15.1, "highest_NQR_line_MHz": 4.4}, "Pd2": {"Vzz_1e21_V_per_m2": -3.83, "asymmetry": 0.89, "isotope": "105Pd", "quadrupole_coupling_size_MHz": 61.1, "highest_NQR_line_MHz": 16.5}, "Pd3": {"Vzz_1e21_V_per_m2": 3.81, "asymmetry": 0.11, "isotope": "105Pd", "quadrupole_coupling_size_MHz": 60.9, "highest_NQR_line_MHz": 18.2}, "Al": {"Vzz_1e21_V_per_m2": 0.37, "asymmetry": 0.9, "Vzz_axis": "at 56° to its shortest bond (to Pd)", "isotope": "27Al", "quadrupole_coupling_size_MHz": 1.31, "highest_NQR_line_MHz": 0.352}}}, "structure": {"cell": {"a": 4.053, "b": 6.913, "c": 11.5}, "sites": [["Ni", "2a", 0, 0, 0], ["Pd", "4h", 0, 0.1914, 0.5], ["Pd", "4j", 0.5, 0, 0.1428], ["Pd", "8l", 0, 0.2799, 0.1588], ["Al", "4i", 0, 0, 0.3039]], "relaxed_in": "r²SCAN", "starting_structure": "a calculated one from the Alexandria database"}, "ground_state": {"method": "r²SCAN", "program": "our DFT code", "energy_above_hull_meV_per_atom": 58, "magnetic_order": "antiferromagnetic"}, "notes_on_the_results": {"notes": ["By Löwdin's projections, Al's p orbital along the axis of Vzz holds 0.71 electrons, and the two across it 0.71 each on average. These counts move charge from anions to cations, so they compare only between sites with like neighbours, and to about 0.03 electron. In our tests an imbalance of under 0.2 electron followed the gradient poorly.", "The gradient at Pd1, Pd2 and Pd3 is what is left of large parts that cancel. In our repeats of gradients over 0.3 × 10²¹ V/m² that passed our other checks, our DFT code's and VASP's sizes differed by over a quarter at 3 of 36 sites of Pd and 12 of 55 of Pt.", "At Ni, Pd1, Pd2 and Pd3, a coarser mesh of k-points may change the gradient by up to a quarter, or by 0.04 × 10²¹ V/m² where it is small.", "The gradients are those of the magnetic state, whose order, uneven filling of the orbitals or slight distortion can give a site a gradient or an asymmetry that the structure's symmetry forbids. Where it makes a site's atoms differ, the largest is given. Vzz runs from +3.34 to +3.81 at Pd3. An NQR line leaves out the hyperfine field of that order, which would split it.", "Where the asymmetry is near 1, Vzz's sign and axis say little.", "The remaining notes are on the crystal's structure and ground state.", "In its magnetic order, a distortion shifts atoms by up to 0.01 Å, which is averaged out in the structure that is given."]}, "run_times": {"this_property": ["Our DFT code, r²SCAN single point with electric field gradients, 2 runs (22 atoms, spin-polarised): 1.9 min (288 k-points) and 3.9 min (735 k-points) on 16 vCPUs (AMD EPYC).", "Our DFT code, r²SCAN single point (22 atoms, 288 k-points, spin-polarised): 2.0 min on 16 vCPUs (AMD EPYC).", "Together these used 2.1 vCPU-hours."]}}